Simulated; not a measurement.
{"formula": "C20H30N4O10", "space_group": "P-1", "property": "orbital make-up of the electronic states", "method": {"name": "r²SCAN+rVV10, with Löwdin's projections of the states", "program": "our DFT code", "known_error": "In our tests on 61 crystals, our DFT code and VASP agreed within 0.05 eV on a centre and 1 point on a share nine times in ten, but another choice of orbitals often changes a share by 10 to 60% of itself, and typically moves a centre by 0.1 eV, or by 0.3 for an early metal's d and 0.7 for a metal's p."}, "notes": ["Our DFT code projects the states on free atoms' orbitals, made orthogonal by Löwdin's method, and our own script averages over energy, so counts and shares are approximate.", "A shell's centre is the mean energy of the middle 80% of its filled states, over all its element's atoms, and its marks are the means around their 10% and 90% points. Its count includes its share of the bonds, so a formally empty shell has one too.", "Energies are from the valence-band top, and states are counted down to −12 eV. A shell may have gaps between its marks, so its centre is a mean and needn't be a level. Weight in a distant band can pull a mark far out, and the centre too.", "The shares of the highest filled and the lowest empty state are means over any states that are degenerate with them. Those within 0.3 eV can differ, since a flatter band nearby can outweigh that state.", "The rest of the states lies in shells that aren't named, such as most elements' outer s, or in no orbital, as between the atoms.", "The remaining notes are on the crystal's structure and ground state.", "In a crystal of molecules, the gap in r²SCAN+rVV10 was typically 35 to 45% narrower than by G₀W₀ in our tests."], "caution": "Some of these results are doubtful; see the notes after them.", "structure": {"cell": {"a": 7.376, "b": 8.708, "c": 9.416, "alpha": 97.28, "beta": 109.92, "gamma": 103.12}, "sites": [["C", "2i", 0.0078, 0.4954, 0.0819], ["C", "2i", 0.2272, 0.5425, 0.1926], ["C", "2i", 0.2459, 0.672, 0.4441], ["C", "2i", 0.2547, 0.3899, 0.398], ["C", "2i", 0.2568, 0.8034, 0.6914], ["C", "2i", 0.2684, 0.3865, 0.5535], ["C", "2i", 0.2714, 0.5224, 0.6431], ["C", "2i", 0.2814, 0.2352, 0.61], ["C", "2i", 0.4021, 0.1204, 0.0884], ["C", "2i", 0.4627, 0.9256, 0.7734], ["H", "2i", 0.0686, 0.6278, 0.9175], ["H", "2i", 0.0678, 0.4228, 0.8796], ["H", "2i", 0.0732, 0.897, 0.2827], ["H", "2i", 0.1075, 0.0774, 0.2741], ["H", "2i", 0.139, 0.0368, 0.9225], ["H", "2i", 0.1415, 0.1374, 0.5493], ["H", "2i", 0.153, 0.859, 0.6193], ["H", "2i", 0.1987, 0.761, 0.7758], ["H", "2i", 0.304, 0.6657, 0.1947], ["H", "2i", 0.3037, 0.4598, 0.1587], ["H", "2i", 0.2886, 0.5315, 0.763], ["H", "2i", 0.3114, 0.2548, 0.7335], ["H", "2i", 0.3997, 0.1917, 0.5886], ["H", "2i", 0.4442, 0.0416, 0.8158], ["H", "2i", 0.4603, 0.0518, 0.3059], ["O", "2i", 0.0019, 0.9753, 0.2494], ["O", "2i", 0.2253, 0.0102, 0.0204], ["O", "2i", 0.2374, 0.7972, 0.3984], ["O", "2i", 0.2536, 0.2747, 0.3058], ["O", "2i", 0.453, 0.2412, 0.0417], ["N", "2i", 0.2448, 0.5351, 0.3517], ["N", "2i", 0.258, 0.6603, 0.5911]], "relaxed_in": "r²SCAN+rVV10", "starting_structure": "a measured one from the Crystallography Open Database"}, "values": {"filled_shells": {"C 2p": {"electrons_per_atom": 2.6, "centre_eV": -5.08, "lower_mark_eV": -8.9, "upper_mark_eV": -2.2}, "H 1s": {"electrons_per_atom": 0.6, "centre_eV": -5.19, "lower_mark_eV": -9.3, "upper_mark_eV": -2.7}, "O 2p": {"electrons_per_atom": 4.7, "centre_eV": -3.42, "lower_mark_eV": -7.4, "upper_mark_eV": -0.8}, "N 2p": {"electrons_per_atom": 3.0, "centre_eV": -5.37, "lower_mark_eV": -10.2, "upper_mark_eV": -0.9}}, "shares_within_0.3_eV_of_the_valence_band_top_percent": {"C 2p": 46, "O 2p": 24, "N 2p": 22, "H 1s": 6, "the rest": 1}, "shares_within_0.3_eV_of_the_conduction_band_bottom_percent": {"C 2p": 65, "N 2p": 16, "O 2p": 12, "H 1s": 2, "the rest": 5}, "shares_of_the_highest_filled_state_percent": {"C 2p": 47, "N 2p": 24, "O 2p": 21, "H 1s": 7, "the rest": 1}, "shares_of_the_lowest_empty_state_percent": {"C 2p": 64, "N 2p": 16, "O 2p": 11, "H 1s": 2, "the rest": 6}}, "ground_state": {"method": "r²SCAN+rVV10", "program": "our DFT code", "energy_above_hull_meV_per_atom": 131, "magnetic_order": "none"}, "notes_on_the_results": {"notes": ["What a shell has below the lowest energy that is counted, as in the 2s bands of N, O and F, is left out, so its count can be short. That limit may run through a band here, so the marks and centres of N 2p may depend on it.", "The remaining notes are on the crystal's structure and ground state.", "Its volume ends 5% smaller than in the measured structure from which it began. The calculation leaves out thermal and zero-point expansion."]}, "run_times": {"this_property": ["Our DFT code, r²SCAN+rVV10 single point with density of states (64 atoms, 36 k-points, 441-point k-mesh for the density of states): 2.7 min on 16 vCPUs (AMD EPYC)."]}}